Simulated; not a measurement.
{"formula": "KMn2O4", "space_group": "P-1", "property": "refractive index and optical absorption", "method": {"name": "r²SCAN+U by independent particles, moved to HSE06's gap, without excitons, local fields, phonons or spin–orbit coupling", "program": "dft", "known_error": "We have no test on magnets, and in our tests on 54 other crystals with direct gaps over 1.2 eV, it missed the refractive index measured below the gap by 3% on average."}, "notes": ["The onsets share the error of HSE06's gap. In our tests on 44 magnetic insulators of 3d metals, HSE06 missed the measured gap, mostly an edge of absorption, by 0.7 eV on average, and was usually too wide.", "The remaining notes are on the crystal's structure and ground state.", "In our tests on oxides, the gap in r²SCAN with a U missed measured ones by 0.5 eV on average, and was about as often too wide as too narrow.", "r²SCAN+U can choose the wrong magnetic order, or give one to a crystal that really has none."], "caution": "Some of these results are doubtful; see the notes after them.", "values": {"refractive_index_at_long_wavelengths": 2.07, "electronic_permittivity": 4.28, "refractive_index_at_589_nm": 2.18, "refractive_index_at_589_nm_by_polarisation": {"nearly perpendicular to the ab plane": 1.9, "at 37° from b": 2.24, "at 41° from a": 2.36}, "birefringence_at_long_wavelengths": 0.371, "birefringence_at_589_nm": 0.457, "abbe_number": null, "onset_of_direct_absorption_at_1_per_μm_eV": 2.64, "onset_above_band_gap_eV": 0.58, "onset_of_direct_absorption_at_10_per_μm_eV": 3.97, "direct_absorption_at_589_nm_per_μm": 0, "efficiency_of_an_ideal_solar_cell_0.5_μm_thick_by_direct_absorption_percent": 7.3}, "structure": {"cell": {"a": 2.98, "b": 5.064, "c": 6.5, "alpha": 104.96, "beta": 91.25, "gamma": 93.48}, "sites": [["K", "1a", 0, 0, 0], ["Mn", "1f", 0.5, 0, 0.5], ["Mn", "1g", 0, 0.5, 0.5], ["O", "2i", 0.0251, 0.2081, 0.6545], ["O", "2i", 0.4653, 0.7408, 0.6638]], "relaxed_in": "r²SCAN+U (U = 1.7 eV on Mn)", "starting_structure": "a calculated one from the Materials Project"}, "ground_state": {"method": "r²SCAN+U", "program": "dft", "energy_above_hull_meV_per_atom": 33, "magnetic_order": "antiferromagnetic"}, "notes_on_the_results": {"notes": ["Every transition is moved up by 1.24 eV, which makes the least direct gap 2.22 eV, as in HSE06. The band gap in HSE06 is 2.06 eV, and without phonons nothing is absorbed between the two.", "The transition across r²SCAN+U's least direct gap is forbidden or nearly so: its Kane energy 2|p|²/m is under 0.01 eV. The first transition at that point whose mean Kane energy is 1 eV or more lies 1.93 eV higher.", "Direct absorption that is under 1 per μm, but can still matter in a thick piece, begins at the least direct gap of 2.22 eV.", "Some polarisation reaches 1 per μm at 2.62 eV, and at 4.17 eV all of them do, a spread of 1.55 eV. The first polarisation lies at 36° from a and the last nearly perpendicular to the ab plane, 89° apart. In between, the strongest absorption falls back to 0.71 per μm, at 2.97 eV.", "Up to 9 eV, the mean ε₂, smoothed by 0.1 eV, has 5 peaks, of which the lowest in energy and the most prominent are 0.38 at 2.8 eV, 3.9 at 4.3 eV, 5.1 at 6.7 eV and 5.0 at 7.5 eV.", "The mean index rises by 0.1205 from 656 to 486 nm, for an Abbe number of 9.8, which doesn't count, since the crystal absorbs at or near those wavelengths.", "Sunlight (AM1.5G) offers 13.3 mA/cm² above the band gap of 2.06 eV, of which a film 500 nm thick on a mirror, with no reflection at its front, absorbs 4.6 by direct transitions. With only the radiative loss of a perfect absorber with that gap, a film's efficiency would be 7.3%. That is as uncertain as the absorption near the edge.", "The shift exceeds the gap that it corrects, so the strength of the absorption near the edge is uncertain. Where that absorption is strong, the index is uncertain too, even at long wavelengths. In a magnet one shift for all transitions is crude, and those within an ion's own shell, which colour many such crystals, are missing.", "The remaining notes are on the crystal's structure and ground state.", "The crystal lies 33 meV per atom above another structure of this formula, one built by analogy with a form of NaFe₂O₄, in space group Pmmn."]}, "run_times": {"this_property": ["HSE06 single point with band energies (14 atoms, 48 k-points, bands at 5 k-points, spin-polarised): 29 s on 16 vCPUs (AMD EPYC).", "r²SCAN+U single point with independent-particle optics (14 atoms, 240 k-points, 125 bands, k·p interpolation between the k-points, spin-polarised): 70 s on 16 vCPUs (AMD EPYC).", "r²SCAN+U single point with independent-particle optics (14 atoms, 240 k-points, 1 k-point for the optics, 39 empty bands, spin-polarised): 70 s on 16 vCPUs (AMD EPYC).", "Together these used 45 vCPU-minutes."]}}